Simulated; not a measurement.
{"formula": "KOsCl6", "space_group": "R-3", "property": "electric field gradients and quadrupole couplings", "method": {"name": "r²SCAN+rVV10", "program": "dft", "known_error": "These runs use the DFT code's usual PAW data, as the ground state did."}, "notes": ["The gradients are for atoms at rest. Vzz is the tensor's principal value of largest size. A coupling is the size of eQVzz/h, for the isotope's tabulated quadrupole moment Q (Stone, IAEA, INDC(NDS)-0833, 2021).", "Spin–orbit coupling is left out, which can move the gradients at and beside Os. In our tests it moved some heavy elements' by next to nothing, and Bi's in Bi₂Se₃ by over half.", "We haven't compared a gradient at Os with measurement, so the known error doesn't cover it.", "The gradients are those of the magnetic state, whose order, uneven filling of the orbitals or slight distortion can give a site a gradient or an asymmetry that the structure's symmetry forbids. Where it makes a site's atoms differ, the largest is given. An NQR line leaves out the hyperfine field of that order, which would split it.", "The gradient at Os depends on how its open d shell is filled, which spin–orbit coupling, left out here, can change. In our tests on four salts of Fe with nearly degenerate d orbitals, the splittings were mostly 1.6 to 3 times too large.", "The remaining notes are on the crystal's structure and ground state.", "Without a U, the gap in r²SCAN+rVV10 of a compound with moments on an open d shell can be several times too narrow.", "With spin–orbit coupling a gap in r²SCAN+rVV10 is usually too narrow, so it needn't be nearer the real one than the gap without.", "The magnetic orders were compared without spin–orbit coupling, which is strong on Os, and can change which is lowest.", "r²SCAN+rVV10 can choose the wrong magnetic order, or give one to a crystal that really has none."], "caution": "The crystal's structure or ground state is in some doubt; see the notes after the results.", "values": {"sites": {"K": {"Vzz_1e21_V_per_m2": -0.74, "asymmetry": 0.0, "isotope": "39K", "quadrupole_coupling_size_MHz": 1.08, "highest_NQR_line_MHz": 0.541}, "Os": {"Vzz_1e21_V_per_m2": 1.26, "asymmetry": 0.0, "Vzz_axis": "along c", "isotope": "189Os", "quadrupole_coupling_size_MHz": 26.1, "highest_NQR_line_MHz": 13.0}, "Cl": {"Vzz_1e21_V_per_m2": 18.7, "asymmetry": 0.07, "isotope": "35Cl", "quadrupole_coupling_size_MHz": 37.0, "highest_NQR_line_MHz": 18.5}}}, "structure": {"cell": {"a": 9.184, "c": 8.189}, "sites": [["K", "3a", 0, 0, 0], ["Os", "3b", 0, 0, 0.5], ["Cl", "18f", 0.0539, 0.2253, 0.6643]], "relaxed_in": "r²SCAN+rVV10", "starting_structure": "a calculated one, made by putting other elements into a structure from the Materials Project or the Crystallography Open Database and relaxing it with the learned potential PET-OMat"}, "ground_state": {"method": "r²SCAN+rVV10", "program": "dft", "energy_above_hull_meV_per_atom": 10, "magnetic_order": "antiferromagnetic"}, "notes_on_the_results": {"notes": ["By Löwdin's projections in the DFT code, Os's d orbitals hold 6.15 electrons, and dxy + dx²−y² − (dxz + dyz)/2 − dz² is +0.02, with z along the axis of Vzz. These counts move charge from anions to cations, so they compare only between sites with like neighbours, and to about 0.03 electron. A positive imbalance makes Vzz more positive, but uneven p orbitals, which aren't counted, often outweigh it.", "The remaining notes are on the crystal's structure and ground state.", "The crystal's strongest bonds, judged by their lengths, formed chains before its relaxation, and now form a three-dimensional network.", "The crystal lies 10 meV per atom above another structure of this formula, one from our own calculations in space group C2/c."]}, "run_times": {"this_property": ["r²SCAN+rVV10 single point with electric field gradients (16 atoms, 5×5×5 k-mesh, spin-polarised): 24 s on 4 vCPUs (Intel Xeon).", "r²SCAN+rVV10 single point (16 atoms, 5×5×5 k-mesh, spin-polarised): 15 s on 16 vCPUs (AMD EPYC).", "Together these used 5.6 vCPU-minutes."]}}